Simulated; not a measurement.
{"formula": "SnO", "space_group": "P4/nmm", "property": "point defect", "of": {"defect": "Nd on Sn's site"}, "method": {"name": "r²SCAN+rVV10 supercell at one k-point, searched from several starting structures in PBEsol, corrected for its size, and set against HSE06's band edges, with the energies of the states that are stable or nearly so from a larger supercell of 100 atoms, with the 4f electrons of Nd held in the core, as many as Nd³⁺ has", "program": "VASP 6.6.1, with our DFT code for the band edges and the permittivity, and pydefect 0.10.1 for the correction", "known_error": "This sort of defect wasn't checked systematically, but donors' levels deeper than 0.1 eV were 0.4 eV from measured ones on average, and anion vacancies' 0.6 eV; any level at which the 4f shell of Nd gains or loses an electron is missing, and so is any charge that needs one; formation energies were 0.5 eV off for Schottky and Frenkel pairs, nearly all in halides, and a like calculation of neutral oxygen vacancies was 0.8 eV off; those tests had no larger supercell and no host whose gap r²SCAN closes."}, "notes": ["Charges from +1 to −1 were calculated, in a supercell of 48 atoms whose images lie 9.7 Å apart. There, at one mean-value k-point, away from Γ, VASP relaxed six defect structures with PBEsol, and then, with r²SCAN+rVV10, the best at each charge that the defect held. A relaxation stops, often at its first step in the second functional, once it is predicted to gain under 4 meV more in the first or 8 meV in the second, and that gain is counted. One that runs out of steps may have up to 50 meV left. The size correction (after Kumagai and Oba) uses a static permittivity of 12 to 22 by axis, from our DFT code's perturbation theory with r²SCAN. That functional gives this crystal next to no gap, so the permittivity is a rough one, from a coarse k-mesh that avoids the points of high symmetry.", "The 4f electrons of Nd are held in the core, so any band edge, level or trapping that they would bring is left out.", "O₂ is taken as no richer than at 1000 K and 1 bar, and all else is at 0 K.", "The values leave out spin–orbit coupling."], "caution": "Some of these results are doubtful; see the notes after them.", "structure": {"origin_choice": 2, "cell": {"a": 3.794, "c": 4.767}, "sites": [["Sn", "2c", 0.25, 0.25, 0.2403], ["O", "2a", 0.75, 0.25, 0]], "relaxed_in": "r²SCAN+rVV10", "starting_structure": "a measured one from the Crystallography Open Database"}, "values": {"host_band_gap_eV": 0.27, "stable_charges": [1, 0], "further_charges_may_be_stable": true, "transition_levels": [{"charges": "+1/0", "above_valence_band_eV": 0.26, "below_conduction_band_eV": 0.01, "kind": "shallow donor"}], "formation_energy_with_fermi_level_at_valence_band_top_eV": {"+1": 1.71, "0": 1.97}, "formation_energy_with_fermi_level_in_mid_gap_eV": 1.84, "growth_for_these_energies": {"favours_the_defect": "most", "chemical_potentials_from_elements_at_0_K_eV": {"Nd": -5.48, "Sn": 0.0}, "in_equilibrium_with": ["the phases into which the crystal would decompose, in its place", "elemental Sn", "solid Nd₂Sn₂O₇ from the Materials Project"]}}, "ground_state": {"method": "r²SCAN+rVV10", "program": "our DFT code", "energy_above_hull_meV_per_atom": 39, "magnetic_order": "none"}, "notes_on_the_results": {"notes": ["Aligned by the mean electrostatic potential, HSE06's valence-band top lies 0.16 eV below r²SCAN+rVV10's, and its conduction-band bottom 0.09 eV above r²SCAN+rVV10's, whose gap is 0.02 eV with the supercell's settings. Since its bands meet or nearly do, r²SCAN+rVV10's edges needn't be the same states as HSE06's, so whatever rests on them is rough. Unless it is said below, a deep level stays put while those edges move, so its depth changes by that edge's shift.", "With r²SCAN+rVV10, VASP also relaxed the states that are stable or nearly so in a larger supercell, of 100 atoms whose images lie 12.3 Å apart, and corrected them likewise. That changed their energies by +0.11 eV at +1. The results include those changes, while the structures and any other state's energy are the first cell's. Counting from the valence-band top, the first cell alone gave (+1/0) shallow, about 0.011 eV from the conduction-band bottom by a hydrogen-like model. A still larger cell might move the formation energy by up to as much again, either way.", "The level (+1/0) is shallow: no deeper state of its electron was found by a search that began in PBEsol, and a hydrogen-like model with a calculated band mass of 0.28 free-electron masses binds it by roughly 0.011 eV.", "At a charge of +1, it has 4 O at 2.32 Å, where Sn had 4 O at 2.22 Å.", "These energies put the crystal 39 meV per atom above its competing phases of other formulas, so it is taken as level with them, which narrows the chemical potentials' range or fixes them.", "A DX centre isn't ruled out, since the search has missed that deep state of charge −1 in other such donors. With so narrow a gap in r²SCAN the bands are far from parabolic, so the band mass is rough, and so is a shallow level's depth. Only the nearest neighbours are listed, so longer bonds may be left out.", "The remaining notes are on the crystal's structure and ground state.", "Only estimates put some other structures of this formula higher, so one may still be lower. They rest partly on a stored DFT result in our DFT code's r²SCAN+rVV10, and partly on structures that a learned potential relaxed, and DFT didn't.", "The ground state's bands, in r²SCAN+rVV10, touch or overlap only slightly, and that functional can close a real gap."]}, "run_times": {"this_property": ["Our DFT code, r²SCAN single point, 2 runs (4 atoms): 3 s (150 k-points) and 3 s (588 k-points) on 4 vCPUs (AMD EPYC).", "Our DFT code, r²SCAN single point with band energies, 3 runs (4 atoms): from 3 s (320 k-points, bands at 12 k-points) to 4 s (320 k-points, bands at 175 k-points) on 4 vCPUs (AMD EPYC), summing to 10 s.", "Our DFT code, r²SCAN single point with band energies (4 atoms, 320 k-points, bands at 899 k-points): 4 s on 16 vCPUs (AMD EPYC).", "Our DFT code, HSE06 single point with band energies (4 atoms, 216 k-points, bands at 1 k-point): 10 s on 16 vCPUs (AMD EPYC).", "Our DFT code, r²SCAN DFPT permittivity and Born charges with their ground state (4 atoms, 108 k-points): 29 s on 4 vCPUs (AMD EPYC).", "Our DFT code, r²SCAN DFPT Γ-point phonons with their ground state (4 atoms, 108 k-points): 23 s on 4 vCPUs (AMD EPYC).", "pydefect, finite-size charge corrections, 6 runs: 2 to 3 s each on 4 vCPUs (AMD EPYC), summing to 13 s.", "Its runs, timed or not, include those on the perfect crystal, and any on an element, but not those behind its hull of competing phases."]}}